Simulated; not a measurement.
{"title": "The residual resistivity of TiSi2 (C49) with O between the sites, 6.1 for each 100 of all its sites", "composition, at.%": {"Ti": 31.4, "Si": 62.9, "O": 5.7}, "the perfect crystal": "TiSi2 (C49), Cmcm (63)", "series": ["The residual resistivity of TiSi2 (C49) with O between the sites", "The residual resistivity of TiSi2 (C49) with defects, about 6 for each 100 of all the crystal's sites", "The residual resistivity of conductors with O between the sites, about 6 for each 100 of all the crystal's sites"], "method": "The Kubo–Greenwood formula, summed by our own script on the levels and velocities of plane-wave PAW DFT in VASP 6.6.1, in r²SCAN, PBEsol and LDA, all on structures that PBEsol relaxed at 520 eV on 2×2×2 k-points. Each method has one self-consistent run on each cell, on 8 other inequivalent k-points, at 400 eV, with a Gaussian smearing of 0.1 eV and the PBE PAW datasets O, Si and Ti_pv. The runs have no spin, and no moments were tried. A periodic cell conducts perfectly by itself, so each one's conductivity, as a mean over directions, was summed with an added scattering rate η of 0.1 to 0.5 eV (a Lorentzian's half width), and fitted to 1/(ρ + aη) + cη. The result is the cells' mean ρ, and the extrapolation is our own. The atoms are at rest, so it leaves out phonons, as well as grain boundaries, surfaces, spin–orbit coupling and localisation beyond the cell.", "structures found by": "Three supercells of different shapes each had 66 Ti and 132 Si sites. In each, 12 O atoms were put at random, but at least 2.45 Å apart, on images of one place. That is the lowest form that we know for a lone one in r²SCAN, as the learned potential PET-MAD then relaxed it. Each cell was shaken and relaxed on PET-MAD, and PBEsol then relaxed its atoms and its cell. The disorder is frozen in, and wasn't annealed. We didn't calculate whether the crystal would hold so much, or would hold it in this form, so a real film may instead have other defects, clusters or a second phase.", "our tests": "We compared about 680 of our results with about 3 defects for each 100 sites, in PBEsol, with the dilute limit by another method and program, which they needn't match exactly. In hosts with ample carriers, about 530 defects with no spin gave a median of 0.99 times that limit, with four fifths between 0.78 and 1.22 times, and all between 0.3 and 2.5. Another 70 weak scatterers, whose limit is under 5 µΩ·cm, gave 0.8 to 2.3 times, and 34 that were run with spin 0.2 to 1.9. In semimetals and other hosts with few carriers, 46 gave 0.1 to 3.3 times. That leaves out the cases that we call unresolved and ten whose guests lay in another place, and no larger amount was compared. The functionals share these errors, so their spread is no bound on them.", "lab check": "This method narrowly passed its lab check on crystals. r²SCAN (or PBEsol, for three with moments) was off by a factor of 1.32 on average, where our limit for passing is 1.35, against the measured residual resistivities of 21 crystals with 2 to 26% of vacancies or solutes. It gave 0.6 to 1.3 times the measured value, but 3.5 times for one nitride whose perfect crystal is unstable. It put in the right order all ten pairs that differ only in amount, and whose measured values differ by over 20%. None had interstitials or exchanged atoms, and none was of NiAl, TiN, Ru, Mo, Rh or Ir.", "results": {"r²SCAN": {"the residual resistivity, in µΩ·cm": 126, "the same from each cell alone, µΩ·cm": [128, 129, 122], "the same from η of 0.2 to 0.6 eV, µΩ·cm": 140, "the same for the perfect crystal, which should give zero, µΩ·cm": 7.4, "states at the Fermi level, per eV and atom": 0.3, "the perfect crystal's states there": 0.24}, "PBEsol": {"the residual resistivity, in µΩ·cm": 127, "the same from each cell alone, µΩ·cm": [130, 123, 126], "the same from η of 0.2 to 0.6 eV, µΩ·cm": 141, "the same for the perfect crystal, which should give zero, µΩ·cm": 8.7, "states at the Fermi level, per eV and atom": 0.33, "the perfect crystal's states there": 0.26}, "LDA": {"the residual resistivity, in µΩ·cm": 127, "the same from each cell alone, µΩ·cm": [131, 125, 127], "the same from η of 0.2 to 0.6 eV, µΩ·cm": 141, "the same for the perfect crystal, which should give zero, µΩ·cm": 9.2, "states at the Fermi level, per eV and atom": 0.34, "the perfect crystal's states there": 0.26}}, "the methods' range, as % of their mean": 1, "the resistivity over the number of defects for each 100 of all the sites, µΩ·cm": {"r²SCAN": 21, "PBEsol": 21, "LDA": 21}, "each element's rough share of the states at the Fermi level within the atoms' spheres, in r²SCAN, %": {"Ti": 81, "Si": 17, "O": 2}, "cells with as many guests that began elsewhere (each has its own random arrangements)": {"begun at the place that a learned potential chose": {"r²SCAN": {"their mean energy over these cells', eV for each guest": 0.13, "the residual resistivity, in µΩ·cm": 146}, "PBEsol": {"their mean energy over these cells', eV for each guest": 0.12, "the residual resistivity, in µΩ·cm": 142}, "LDA": {"their mean energy over these cells', eV for each guest": 0.11, "the residual resistivity, in µΩ·cm": 144}}}, "the relaxed cells, in PBEsol": {"density, g/cm³": 4.07, "the perfect crystal's density, g/cm³": 4.13, "swelling over the perfect crystal with as many sites, % by volume (unsure by 0.5 points or more)": 4.4, "a guest's mean number of host atoms within 1.25 times its distance from the second nearest": {"Si": 2.0, "Ti": 2.0}, "the largest principal strain of any cell against the perfect crystal, at equal volumes, % (unsure by up to 2 points)": 0.8, "rms move of the atoms from their sites, Å": 0.13, "shortest and typical distance from an atom of the first element to the nearest of the second, Å": {"O–O": [2.46, 3.66], "O–Ti": [2.01, 2.09], "O–Si": [1.66, 1.72], "Ti–Ti": [3.11, 3.25], "Ti–Si": [2.43, 2.54], "Si–Si": [2.29, 2.41]}}, "the first cell": {"vectors, Å": [[1.793, -6.817, -10.901], [14.18, -0.027, 3.623], [0.03, -13.571, 7.232]], "atoms, Å": [["O", 3.92, -2.01, -0.89], ["O", 7.43, -15.93, -4.3], ["O", 3.92, -11.64, 0.9], ["O", 10.24, -11.61, 0.83], ["O", 12.77, -4.91, 0.9], ["O", 5.81, -8.69, 2.82], ["O", 8.57, -18.41, 0.73], ["O", 8.58, -18.04, -3.03], ["O", 8.27, -8.65, 2.74], ["O", 14.61, -15.59, 2.66], ["O", 13.85, -11.68, 8.13], ["O", 13.94, -11.65, 0.89], ["Si", 3.53, -7.63, -8.13], ["Si", 3.62, -19.59, -2.69], ["Si", 3.6, -17.0, -0.94], ["Si", 1.79, -3.42, 0.94], ["Si", 3.56, -7.62, -4.58], ["Si", 3.57, -6.0, -6.35], ["Si", 3.57, -3.48, -4.53], ["Si", 3.56, -10.2, -6.38], ["Si", 3.56, -7.61, -0.95], ["Si", 3.57, -6.03, -2.76], ["Si", 3.59, -3.69, -0.91], ["Si", 3.55, -10.16, -2.8], ["Si", 3.54, -7.46, 2.74], ["Si", 3.56, -5.98, 0.88], ["Si", 5.34, -10.24, -8.16], ["Si", 3.64, -9.94, 0.88], ["Si", 5.26, -14.27, -4.54], ["Si", 5.32, -12.7, -6.36], ["Si", 5.33, -10.19, -4.59], ["Si", 3.51, -10.2, 4.46], ["Si", 5.27, -14.33, -0.91], ["Si", 5.32, -12.72, -2.75], ["Si", 5.34, -10.13, -1.08], ["Si", 5.31, -17.04, -2.75], ["Si", 5.33, -14.42, 2.64], ["Si", 5.33, -12.79, 0.88], ["Si", 5.44, -10.37, 2.79], ["Si", 5.35, -17.03, 0.89], ["Si", 5.39, -14.55, 6.32], ["Si", 5.35, -12.96, 4.55], ["Si", 5.31, -10.63, 6.01], ["Si", 5.36, -3.51, -2.79], ["Si", 7.13, -7.65, -8.13], ["Si", 5.24, -13.0, 8.07], ["Si", 6.96, -16.88, -0.97], ["Si", 5.37, -3.49, 0.99], ["Si", 7.12, -7.56, -4.62], ["Si", 7.14, -5.98, -6.42], ["Si", 7.11, -16.97, 2.75], ["Si", 7.12, -10.21, -6.37], ["Si", 7.09, -7.61, -1.02], ["Si", 7.11, -5.99, -2.76], ["Si", 7.1, -3.43, -0.9], ["Si", 7.11, -10.17, -2.83], ["Si", 7.04, -7.45, 2.76], ["Si", 7.11, -6.06, 0.9], ["Si", 7.12, -3.42, 2.72], ["Si", 7.08, -10.29, 0.7], ["Si", 8.95, -14.26, -4.49], ["Si", 7.13, -5.97, 4.52], ["Si", 8.89, -10.18, -4.61], ["Si", 7.25, -10.4, 4.68], ["Si", 8.9, -14.25, -0.91], ["Si", 8.89, -12.66, -2.76], ["Si", 8.84, -10.12, -1.07], ["Si", 8.91, -16.6, -2.27], ["Si", 8.92, -14.38, 2.66], ["Si", 8.86, -12.74, 0.89], ["Si", 8.79, -10.3, 2.76], ["Si", 8.85, -16.73, 0.98], ["Si", 8.92, -14.5, 6.28], ["Si", 8.95, -12.86, 4.52], ["Si", 8.96, -10.19, 6.42], ["Si", 8.88, -3.44, -2.71], ["Si", 8.88, -0.91, 2.7], ["Si", 9.02, -12.94, 8.11], ["Si", 10.8, -17.0, -0.9], ["Si", 8.87, -3.45, 0.89], ["Si", 10.67, -7.67, -4.58], ["Si", 10.69, -6.16, -6.41], ["Si", 10.67, -17.01, 2.7], ["Si", 10.68, -10.22, -6.38], ["Si", 10.64, -7.65, -0.99], ["Si", 10.64, -6.04, -2.78], ["Si", 10.67, -3.45, -0.93], ["Si", 10.66, -10.18, -2.79], ["Si", 10.64, -7.53, 2.74], ["Si", 10.61, -6.13, 0.86], ["Si", 10.66, -3.42, 2.73], ["Si", 10.53, -9.93, 1.05], ["Si", 10.69, -7.62, 6.35], ["Si", 10.63, -5.98, 4.58], ["Si", 12.44, -10.2, -4.57], ["Si", 10.61, -10.17, 4.54], ["Si", 12.44, -14.37, -0.96], ["Si", 12.48, -12.79, -2.81], ["Si", 12.38, -10.16, -1.02], ["Si", 12.49, -17.04, -2.73], ["Si", 12.44, -14.29, 2.68], ["Si", 12.53, -12.83, 0.85], ["Si", 12.39, -10.16, 2.77], ["Si", 12.47, -17.02, 0.91], ["Si", 12.45, -14.37, 6.38], ["Si", 12.45, -12.81, 4.55], ["Si", 12.39, -10.13, 6.24], ["Si", 12.44, -17.02, 4.5], ["Si", 12.43, -0.79, 2.71], ["Si", 12.44, -12.77, 8.15], ["Si", 14.2, -16.99, -0.87], ["Si", 12.47, -3.22, 0.94], ["Si", 14.2, -7.69, -4.56], ["Si", 14.2, -6.07, -6.34], ["Si", 14.27, -17.27, 2.74], ["Si", 12.41, -3.41, 4.54], ["Si", 14.18, -7.59, -0.91], ["Si", 14.2, -6.06, -2.77], ["Si", 14.23, -3.43, -0.97], ["Si", 14.2, -10.2, -2.75], ["Si", 14.18, -7.58, 2.69], ["Si", 14.19, -6.0, 0.89], ["Si", 14.22, -3.39, 2.82], ["Si", 14.17, -9.95, 0.87], ["Si", 14.21, -7.61, 6.32], ["Si", 14.2, -6.01, 4.55], ["Si", 1.8, -10.19, -8.17], ["Si", 14.21, -10.17, 4.49], ["Si", 1.82, -14.4, -4.63], ["Si", 1.84, -12.77, -6.41], ["Si", 1.78, -10.17, -4.6], ["Si", 14.17, -9.98, 8.09], ["Si", 1.84, -14.48, -0.96], ["Si", 1.8, -12.95, -2.76], ["Si", 1.81, -10.15, -0.93], ["Si", 1.88, -17.06, -2.82], ["Si", 1.79, -14.49, 2.7], ["Si", 1.85, -13.01, 0.86], ["Si", 1.78, -10.18, 2.68], ["Si", 1.87, -17.08, 0.95], ["Si", 1.75, -0.78, -0.82], ["Si", 1.79, -12.96, 4.53], ["Si", 3.58, -17.01, -4.59], ["Si", 1.78, -3.47, -2.72], ["Ti", 1.78, -5.38, 2.71], ["Ti", 3.56, -15.02, -2.77], ["Ti", 3.54, -12.17, -4.56], ["Ti", 3.56, -15.06, 0.88], ["Ti", 3.53, -12.17, -1.11], ["Ti", 3.58, -15.01, 4.36], ["Ti", 3.51, -12.29, 2.87], ["Ti", 3.5, -1.41, 1.09], ["Ti", 3.52, -12.23, 6.33], ["Ti", 5.32, -8.24, -6.37], ["Ti", 5.39, -19.02, -0.93], ["Ti", 5.34, -8.17, -2.83], ["Ti", 5.36, -5.45, -4.59], ["Ti", 5.34, -8.16, 0.74], ["Ti", 5.35, -5.43, -0.92], ["Ti", 5.33, -8.12, 4.77], ["Ti", 5.31, -5.39, 2.75], ["Ti", 7.04, -14.83, -2.63], ["Ti", 7.12, -12.18, -4.57], ["Ti", 7.07, -15.02, 0.88], ["Ti", 7.09, -12.18, -0.99], ["Ti", 7.11, -15.04, 4.5], ["Ti", 7.14, -12.21, 2.68], ["Ti", 7.07, -1.46, 0.9], ["Ti", 7.22, -12.37, 6.28], ["Ti", 8.9, -8.23, -6.39], ["Ti", 8.93, -19.07, -1.23], ["Ti", 8.87, -8.19, -2.83], ["Ti", 8.89, -5.45, -4.48], ["Ti", 8.81, -8.17, 0.71], ["Ti", 8.9, -5.43, -0.92], ["Ti", 8.87, -8.14, 4.71], ["Ti", 8.91, -5.38, 2.7], ["Ti", 10.7, -14.97, -2.74], ["Ti", 10.68, -12.17, -4.55], ["Ti", 10.68, -15.04, 0.88], ["Ti", 10.72, -12.23, -1.11], ["Ti", 10.7, -15.03, 4.49], ["Ti", 10.72, -12.23, 2.81], ["Ti", 10.63, -1.5, 0.9], ["Ti", 10.71, -12.19, 6.35], ["Ti", 12.45, -8.24, -6.38], ["Ti", 12.49, -19.03, -0.94], ["Ti", 12.43, -8.2, -2.78], ["Ti", 12.41, -5.44, -4.58], ["Ti", 12.4, -8.23, 0.88], ["Ti", 12.4, -5.51, -1.09], ["Ti", 12.41, -8.16, 4.51], ["Ti", 12.4, -5.46, 2.88], ["Ti", 14.22, -15.03, -2.77], ["Ti", 14.24, -12.2, -4.56], ["Ti", 14.2, -14.97, 0.71], ["Ti", 14.25, -12.26, -1.11], ["Ti", 14.17, -15.0, 4.63], ["Ti", 14.29, -12.25, 2.88], ["Ti", 14.25, -15.06, 8.17], ["Ti", 14.3, -12.25, 6.15], ["Ti", 1.8, -8.21, -9.96], ["Ti", 0.06, -12.26, 6.48], ["Ti", 1.77, -8.19, -6.36], ["Ti", 1.81, -5.42, -8.16], ["Ti", 1.82, -8.21, -2.76], ["Ti", 1.77, -5.45, -4.52], ["Ti", 1.79, -8.17, 0.9], ["Ti", 1.77, -5.42, -0.91], ["Ti", 1.8, -8.2, 4.51]]}, "run_times": ["relaxations with the learned potential PET-MAD, and not DFT, 5 runs (73 to 210 atoms): 13 to 97 s each on 4 vCPUs (AMD EPYC).", "PBEsol relaxation, in VASP, 5 runs (198 to 210 atoms): 1,099 to 5,425 s each on 32 vCPUs (AMD EPYC, Intel Xeon).", "r²SCAN single point with optical matrix elements, in VASP, 6 runs (198 to 210 atoms): 2,067 to 3,244 s each on 32 vCPUs (AMD EPYC, Intel Xeon).", "PBEsol single point with optical matrix elements, in VASP, 6 runs (198 to 210 atoms): 908 to 2,417 s each on 32 vCPUs (AMD EPYC, Intel Xeon).", "LDA single point with optical matrix elements, in VASP, 6 runs (198 to 210 atoms): 1,005 to 2,407 s each on 32 vCPUs (AMD EPYC, Intel Xeon)."]}